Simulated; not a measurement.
{"formula": "Ba2SbBr", "space_group": "C2/c", "property": "relaxed structure and formation energy", "method": {"name": "r²SCAN+rVV10", "program": "dft"}, "notes": ["A learned potential took the relaxation's first steps, and DFT finished it. No distortion of lower symmetry was looked for, except any that an order of spins or orbitals brings, so the crystal may be unstable against one.", "The values with spin–orbit coupling rest on a further run, with no atom moved. All the others leave it out.", "The hull is built from a list of measured and predicted phases of these elements, in the same method. Most of those were relaxed by a learned potential and then loosely by DFT, which in a few left the potential's cell as it was.", "A label such as Ba1 counts that element's sites, in the structure's order.", "The formation energy is relative to bcc Ba, rhombohedral Sb and solid Br₂.", "Our list of phases has no other structure of this formula, so none was compared.", "Without spin–orbit coupling, a narrow gap in r²SCAN+rVV10 of a compound of Sb, Te, Hg or Tl can be too wide as well as too narrow."], "structure": {"cell": {"a": 9.737, "b": 19.666, "c": 8.416, "beta": 124.21}, "sites": [["Ba", "8f", 0.2434, 0.062, 0.2368], ["Ba", "8f", 0.2441, 0.1872, 0.7618], ["Sb", "4e", 0, 0.6846, 0.25], ["Sb", "4e", 0, 0.9399, 0.25], ["Br", "4e", 0, 0.1896, 0.25], ["Br", "4e", 0, 0.4357, 0.25]], "relaxed_in": "r²SCAN+rVV10", "before_relaxation": {"source": "a calculated one from the Alexandria database", "space_group": "C2/c", "cell": {"a": 9.902, "b": 19.84, "c": 8.62, "beta": 124.68}, "sites": [["Ba", "8f", 0.2415, 0.0619, 0.2324], ["Ba", "8f", 0.2439, 0.1872, 0.7663], ["Sb", "4e", 0, 0.6844, 0.25], ["Sb", "4e", 0, 0.9404, 0.25], ["Br", "4e", 0, 0.1897, 0.25], ["Br", "4e", 0, 0.4355, 0.25]]}}, "values": {"formation_energy_eV_per_atom": -1.798, "energy_above_hull_meV_per_atom": 24, "cohesive_energy_eV_per_atom": 3.98, "band_gap_eV": 0.99, "gap_is_direct": false, "least_direct_gap_eV": 1.02, "density_g_per_cm3": 4.75, "volume_Å3_per_atom": 41.65, "magnetic_order": "none", "formation_energy_with_spin_orbit_eV_per_atom": -1.798, "band_gap_with_spin_orbit_eV": 0.89, "least_direct_gap_with_spin_orbit_eV": 0.89, "dimensions_of_bonding": 3, "is_polar": false, "nearest_neighbours_Å": {"Ba–Sb": 3.39, "Ba–Br": 3.48}, "neighbours": {"Ba1": "3 Sb (1 at 3.39, 1 at 3.42 and 1 at 3.43 Å) and 3 Br (1 at 3.48, 1 at 3.50 and 1 at 3.57 Å)", "Ba2": "3 Sb (1 at 3.40, 1 at 3.41 and 1 at 3.43 Å) and 3 Br (1 at 3.51, 1 at 3.52 and 1 at 3.56 Å)", "Sb1": "6 Ba (2 at 3.40 and 4 at 3.43 Å) [octahedron, angles 85 to 94°]", "Sb2": "6 Ba (2 at 3.39, 2 at 3.41 and 2 at 3.42 Å) [octahedron, angles 86 to 92°]", "Br1": "6 Ba (2 at 3.50, 2 at 3.52 and 2 at 3.56 Å) [BrBa₆ octahedron]", "Br2": "6 Ba (2 at 3.48, 2 at 3.51 and 2 at 3.57 Å) [BrBa₆ octahedron]"}, "lowest_mixture_of_other_formulas": [{"formula": "Ba5Sb3Br", "space_group": "P6_3/mcm", "share_of_atoms": 0.75, "formation_energy_eV_per_atom": -1.577, "structure_is_by_analogy": true}, {"formula": "BaBr2", "space_group": "Pnma", "share_of_atoms": 0.25, "formation_energy_eV_per_atom": -2.556, "structure_is_from": "the Materials Project"}], "energy_above_that_mixture_meV_per_atom": 24}, "notes_on_the_results": {"notes": ["Through its 3 Br, Ba1 shares edges with 2 Ba, and corners with 11 Ba (Ba–Br–Ba 87 to 179°). Through its 3 Br, Ba2 shares edges with 3 Ba, and corners with 9 Ba (Ba–Br–Ba 87 to 178°). That count leaves out Sb.", "The relaxed crystal is itself among the listed phases, one from OQMD.", "No moments survive from a start with parallel spins.", "The band gap is indirect, from a point near k = (0.07, 0, 0.46) to the zone-boundary point k = (0, 1, 0.5). The least direct gap lies at Γ. Here k is in the reciprocal axes of the conventional cell."], "on_the_method": {"known_error": "On compounds with a large volume per atom in our tests, it missed measured formation enthalpies by 0.06 eV per atom and volumes by 1.7% on average. Its competing phases and elements may have used any of our builds. Put on one zero, their energies agreed within 0.13 meV per atom in nine of ten, but about one magnetic run in fifty ended in another state."}}, "run_times": {"relaxation_and_ground_state": ["The learned potential PET-MAD, first guess at the structure, which DFT may not use (16 atoms): 10 s on 4 vCPUs (AMD EPYC).", "r²SCAN+rVV10 single point (16 atoms, 16 k-points, spin-polarised): 8 s on 16 vCPUs (AMD EPYC).", "r²SCAN+rVV10 single point (16 atoms, 12 k-points): 19 s on 4 vCPUs (Intel Xeon).", "r²SCAN+rVV10 relaxation, 3 runs (16 atoms): from 20 s (63 k-points, 2 steps) to 26 s (36 k-points, 4 steps) on 16 vCPUs (Intel Xeon), summing to 70 s.", "r²SCAN+rVV10 single point with band energies, 3 runs (16 atoms, 16 k-points): from 8 s (bands at 25 k-points) to 35 s (bands at 60 k-points) on 16 vCPUs, summing to 66 s.", "r²SCAN+rVV10+SOC single point with band energies (16 atoms, 12 k-points, bands at 10 k-points): 14 s on 16 vCPUs (Intel Xeon).", "Together these used 44 vCPU-minutes."]}}